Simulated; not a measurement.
{"formula": "BeO", "space_group": "P6_3mc", "property": "the elastic constants, and the bulk, shear and Young's moduli", "method": {"name": "small strains, starting from the crystal as relaxed in PBEsol", "program": "our DFT code", "run_in": "PBEsol", "as_run": ["Our DFT code strained the relaxed crystal, in PBEsol."], "in_general": "The cell is strained slightly along each independent direction, its atoms are relaxed, and the elastic constants are read from the stresses, in the ground state's own method and magnetic order. The moduli are Hill's means for a dense polycrystal at 0 K. They say how a perfect crystal gives at first, and nothing of when it yields or breaks. Our DFT code, VASP or ABINIT gives the forces and stresses, and our own scripts fit the constants to them. Outside our DFT code they also relax the atoms, and they correct VASP's stress for its cutoff."}, "notes": ["Our DFT code strained the relaxed crystal, in PBEsol."], "values": {"bulk_modulus_in_GPa": 218, "shear_modulus_in_GPa": 155, "Young's_modulus_in_GPa": 375}, "structure": {"cell": {"a": 2.693, "c": 4.373}, "sites": [["Be", "2b", "1/3", "2/3", 0], ["O", "2b", "1/3", "2/3", 0.3777]], "relaxed_in": "PBEsol", "starting_structure": "a measured one from the Crystallography Open Database"}, "notes_on_the_results": {"notes": ["Elastic constants in GPa (atoms relaxed under strains of about 1%, x along a and y in the plane of a and b): C₁₁ = 437, C₁₂ = 125, C₁₃ = 89.8, C₃₃ = 475, C₄₄ = 137.", "A polycrystal, by Hill's mean: bulk modulus 218 GPa, shear modulus 155 GPa, Young's modulus 375 GPa, Poisson's ratio 0.21."]}, "run_times": {"this_calculation": ["Our DFT code, PBEsol relaxation in a fixed cell for the elastic constants, 4 runs (4 atoms, 847 k-points): from 2 s (3 steps) to 6 s (4 steps) on 4 vCPUs (Intel Xeon), summing to 16 s."]}}